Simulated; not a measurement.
{"formula": "Tc2H", "space_group": "P-3m1", "property": "orbital make-up of the electronic states", "method": {"name": "r²SCAN, with Löwdin's projections of the states", "program": "our DFT code", "known_error": "In our tests on 61 crystals, our DFT code and VASP agreed within 0.05 eV on a centre and 1 point on a share nine times in ten, but another choice of orbitals often changes a share by 10 to 60% of itself, and typically moves a centre by 0.1 eV, or by 0.3 for an early metal's d and 0.7 for a metal's p."}, "notes": ["Our DFT code projects the states on free atoms' orbitals, made orthogonal by Löwdin's method, and our own script averages over energy, so counts and shares are approximate.", "A shell's centre is the mean energy of the middle 80% of its filled states, over all its element's atoms, and its marks are the means around their 10% and 90% points. Its count includes its share of the bonds, so a formally empty shell has one too.", "Energies are from the Fermi level, and states are counted down to −12 eV. A shell may have gaps between its marks, so its centre is a mean and needn't be a level. Weight in a distant band can pull a mark far out, and the centre too.", "Densities of states are of both spins, and are converged to about 5%, except beside narrow peaks and in dips. Those at the Fermi level are averaged over about 0.1 eV, so beside a steep edge they take in its tail.", "The rest of the states lies in shells that aren't named, such as most elements' outer s, or in no orbital, as between the atoms. Most metals' empty p shells aren't projected on, so their neighbours' counts and shares take in part of that weight."], "values": {"filled_shells": {"Tc 4d": {"electrons_per_atom": 6.1, "centre_eV": -2.85, "lower_mark_eV": -5.8, "upper_mark_eV": -0.9}, "H 1s": {"electrons_per_atom": 1.1, "centre_eV": -7.99, "lower_mark_eV": -9.2, "upper_mark_eV": -2.5}}, "states_at_the_fermi_level_per_eV_per_atom": 0.52, "mean_states_per_eV_per_atom_in_ranges_from_the_fermi_level": {"−1.5 to 0 eV": 0.71, "−0.3 to 0 eV": 0.48, "0 to 0.3 eV": 0.52, "0 to 1.5 eV": 0.5}, "shares_at_the_fermi_level_percent": {"Tc 4d": 93, "H 1s": 1, "the rest": 6}, "states_at_the_fermi_level_per_eV_per_atom_of_its_element": {"Tc 4d": 0.72, "H 1s": 0.017}}, "structure": {"cell": {"a": 2.803, "c": 4.441}, "sites": [["Tc", "2d", "1/3", "2/3", 0.2644], ["H", "1a", 0, 0, 0]], "relaxed_in": "r²SCAN", "starting_structure": "a calculated one, made by putting other elements into a structure from the Materials Project or the Crystallography Open Database and relaxing it with the learned potential PET-OMat"}, "ground_state": {"method": "r²SCAN", "program": "our DFT code", "energy_above_hull_meV_per_atom": 0, "magnetic_order": "none"}, "notes_on_the_results": {"notes": ["Within 1.5 eV of the Fermi level the density of states, per eV and atom and averaged over about 0.1 eV, is highest (1.10) at −1.20 eV. It stays above half of that from −2.73 to −0.78 eV, which reaches beyond those 1.5 eV. Within 1.5 eV of the Fermi level it is lowest (0.39) at −0.60 eV."]}, "run_times": {"this_property": ["Our DFT code, r²SCAN single point with density of states (3 atoms, 1,800 k-points, 10,935-point k-mesh for the density of states): 12 s on 4 vCPUs (AMD EPYC)."]}}